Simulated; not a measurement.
{"formula": "C12H12NaO12Sm", "space_group": "C222_1", "property": "band gap", "method": {"name": "HSE06, without phonons or spin–orbit coupling", "program": "our DFT code", "known_error": "In our tests on six semiconductors with 4f electrons in the core, HSE06's gap was narrower than the measured one, mostly an edge of absorption, by 0.35 eV on average and by up to 0.6."}, "notes": ["Real 4f levels can lie within the gap, and absorb light below it.", "Coordinates of k are in the reciprocal axes of the conventional cell.", "The remaining notes are on the crystal's structure and ground state.", "Sm is calculated as trivalent, with its 4f electrons held in the core, so their moment and levels are left out. Its PAW file is pslibrary's, regenerated with an added f projector that was set by agreement with VASP.", "Sm's empty 4f level may really lie below the conduction band, and narrow the gap."], "structure": {"cell": {"a": 6.821, "b": 30.439, "c": 7.487}, "sites": [["Na", "4b", 0, 0.1398, 0.25], ["Sm", "4b", 0, 0.6946, 0.25], ["H", "8c", 0.1186, 0.1042, 0.5967], ["H", "8c", 0.1085, 0.0996, 0.9113], ["H", "8c", 0.1127, 0.3483, 0.3759], ["H", "8c", 0.2221, 0.2891, 0.2281], ["H", "8c", 0.1866, 0.0322, 0.7664], ["H", "8c", 0.1866, 0.0495, 0.2368], ["C", "4b", 0, 0.4139, 0.25], ["C", "4b", 0, 0.4629, 0.25], ["C", "4b", 0, 0.5541, 0.25], ["C", "4b", 0, 0.6028, 0.25], ["C", "8c", 0.0913, 0.2852, 0.3112], ["C", "8c", 0.1044, 0.2422, 0.4131], ["C", "8c", 0.1773, 0.4687, 0.7425], ["C", "8c", 0.1769, 0.4859, 0.2589], ["O", "8c", 0.009, 0.101, 0.5156], ["O", "8c", 0.0383, 0.2414, 0.5687], ["O", "8c", 0.0795, 0.3198, 0.4375], ["O", "8c", 0.1595, 0.3937, 0.2804], ["O", "8c", 0.1615, 0.3764, 0.7489], ["O", "8c", 0.1774, 0.2093, 0.3343]], "relaxed_in": "r²SCAN+rVV10", "starting_structure": "a measured one from the Crystallography Open Database"}, "values": {"band_gap_eV": 3.78, "gap_type": "direct", "valence_top_at": "zone-boundary point k = (0, 1, 0)", "conduction_bottom_at": "zone-boundary point k = (0, 1, 0)", "least_direct_gap_eV": 3.78}, "ground_state": {"method": "r²SCAN+rVV10", "program": "our DFT code", "energy_above_hull_meV_per_atom": 138, "band_gap_eV": 3.06, "magnetic_order_without_4f_moments": "none"}, "run_times": {"this_property": ["Our DFT code, HSE06 single point with band energies (76 atoms, 9 k-points, bands at 5 k-points): 8.1 min on 16 vCPUs (AMD EPYC)."]}}